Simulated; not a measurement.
{"formula": "Sr3CaMn2FeO10", "space_group": "I4mm", "property": "relaxed structure and formation energy", "method": {"name": "r²SCAN+U (U = 1.7 eV on Mn and 2.5 eV on Fe)", "program": "dft", "known_error": "On oxides and halides with a U in our tests, it missed measured formation enthalpies by 0.03 eV per atom and volumes by 1% on average. Its competing phases and elements may have used any of our builds. Put on one zero, their energies agreed within 0.13 meV per atom in nine of ten, but about one magnetic run in fifty ended in another state."}, "notes": ["A learned potential took the relaxation's first steps, and DFT finished it. No distortion of lower symmetry was looked for, except any that an order of spins or orbitals brings, so the crystal may be unstable against one.", "The hull is built from a list of measured and predicted phases of these elements, in the same method. Most of those were relaxed by a learned potential and then loosely by DFT, which in a few left the potential's cell as it was.", "The energies of the metals with a U, and of O₂, F₂ and Cl₂, each have a shift that is fitted to measured formation enthalpies.", "The states at the Fermi level are averaged over about 0.1 eV.", "A label such as Sr1 counts that element's sites, in the structure's order.", "The formation energy is relative to fcc Sr (ferromagnetic in r²SCAN, unlike the real metal; the moments lower that metal by about 8 meV per Sr atom), fcc Ca, Mn's fitted energy, Fe's fitted energy and O₂'s fitted energy.", "The relaxed crystal is itself among the listed phases, one from the Materials Project.", "r²SCAN+U can choose the wrong magnetic order, or give one to a crystal that really has none."], "caution": "Some of these results are doubtful; see the notes after them.", "values": {"formation_energy_eV_per_atom": -2.52, "energy_above_hull_meV_per_atom": 28, "band_gap_eV": 0.0, "states_at_fermi_level_per_eV_per_atom": 0.12, "unenhanced_sommerfeld_coefficient_mJ_per_K2_per_mol_of_atoms": 0.28, "density_g_per_cm3": 5.26, "volume_Å3_per_atom": 11.68, "magnetic_order": "ferromagnetic", "kind_of_order_is_decided_in_this_method": false, "net_moment_μB_per_formula_unit": 10.0, "dimensions_of_bonding": 3, "is_polar": true, "nearest_neighbours_Å": {"Mn–O": 1.86, "Fe–O": 1.9, "Sr–O": 2.38, "Ca–O": 2.42}, "neighbours": {"Sr1": "9 O (1 at 2.38, 4 at 2.59 and 4 at 2.70 Å)", "Sr2 and Sr3": "12 O at 2.69 to 2.75 Å [SrO₁₂ cuboctahedron]", "Ca": "9 O (1 at 2.42, 4 at 2.49 and 4 at 2.70 Å)", "Mn1 and Mn2": "6 O at 1.86 to 1.96 Å [MnO₆ octahedron]", "Fe": "6 O (4 at 1.90, 1 at 1.94 and 1 at 1.96 Å) [FeO₆ octahedron]", "O1": "1 Mn at 1.91 Å, 1 Ca at 2.42 Å and 4 Sr at 2.70 Å", "O2 and O3": "1 Fe at 1.94 to 1.96 Å, 1 Mn at 1.94 to 1.96 Å (Fe–O–Mn 180°) and 4 Sr at 2.69 Å", "O4": "1 Mn at 1.86 Å, 1 Sr at 2.38 Å and 4 Ca at 2.70 Å", "O5": "2 Mn at 1.90 Å (177° apart) and 4 Sr (2 at 2.59 and 2 at 2.70 Å)", "O6": "2 Fe at 1.90 Å (179° apart) and 4 Sr (2 at 2.69 and 2 at 2.71 Å)", "O7": "2 Mn at 1.90 Å (180° apart), 2 Ca at 2.49 Å and 2 Sr at 2.75 Å"}, "shortest_distances_of_other_pairs_Å": {"Ca–Mn": 3.13, "Sr–Mn": 3.18, "Sr–Fe": 3.3, "Sr–Ca": 3.6, "Sr–Sr": 3.68, "Ca–Ca": 3.8, "Mn–Mn": 3.8, "Fe–Fe": 3.8, "Mn–Fe": 3.9}, "lowest_mixture_of_other_formulas": [{"formula": "SrMnO3", "space_group": "C222_1", "share_of_atoms": 0.376, "formation_energy_eV_per_atom": -2.551, "structure_is_from": "the Materials Project"}, {"formula": "Sr4Fe3O10", "space_group": "I4/mmm", "share_of_atoms": 0.333, "formation_energy_eV_per_atom": -2.356, "structure_is_from": "Alexandria"}, {"formula": "Ca2MnO4", "space_group": "I4_1/acd", "share_of_atoms": 0.206, "formation_energy_eV_per_atom": -2.784, "structure_is_from": "the Materials Project"}, {"formula": "Sr7Mn4O15", "space_group": "P2_1/c", "share_of_atoms": 0.085, "formation_energy_eV_per_atom": -2.709, "structure_is_from": "the Materials Project"}], "energy_above_that_mixture_meV_per_atom": 28}, "structure": {"cell": {"a": 3.8, "c": 27.49}, "sites": [["Sr", "2a", 0, 0, 0], ["Sr", "2a", 0, 0, 0.1339], ["Sr", "2a", 0, 0, 0.2736], ["Ca", "2a", 0, 0, 0.4044], ["Mn", "2a", 0, 0, 0.5618], ["Mn", "2a", 0, 0, 0.8457], ["Fe", "2a", 0, 0, 0.7037], ["O", "2a", 0, 0, 0.4924], ["O", "2a", 0, 0, 0.633], ["O", "2a", 0, 0, 0.7751], ["O", "2a", 0, 0, 0.9132], ["O", "4b", 0, 0.5, 0.0639], ["O", "4b", 0, 0.5, 0.2041], ["O", "4b", 0, 0.5, 0.346]], "relaxed_in": "r²SCAN+U (U = 1.7 eV on Mn and 2.5 eV on Fe)", "before_relaxation": {"source": "a calculated one from the Materials Project", "space_group": "I4mm", "cell": {"a": 3.859, "c": 27.942}, "sites": [["Sr", "2a", 0, 0, 0], ["Sr", "2a", 0, 0, 0.1335], ["Sr", "2a", 0, 0, 0.2739], ["Ca", "2a", 0, 0, 0.4046], ["Mn", "2a", 0, 0, 0.5616], ["Mn", "2a", 0, 0, 0.8462], ["Fe", "2a", 0, 0, 0.7038], ["O", "2a", 0, 0, 0.4918], ["O", "2a", 0, 0, 0.6319], ["O", "2a", 0, 0, 0.7764], ["O", "2a", 0, 0, 0.914], ["O", "4b", 0, 0.5, 0.0636], ["O", "4b", 0, 0.5, 0.2043], ["O", "4b", 0, 0.5, 0.3468]]}}, "notes_on_the_results": {"notes": ["Through its 9 O, Sr1 shares faces with 5 Sr and 4 Mn, edges with 4 Ca, and corners with 8 Sr and 1 Mn. Through its 12 O, Sr2 shares faces with 6 Sr, 4 Mn and 4 Fe, and corners with 12 Sr. Through its 12 O, Sr3 shares faces with 5 Sr, 1 Ca, 4 Mn and 4 Fe, and corners with 8 Sr and 4 Ca. Through its 9 O, Ca shares faces with 1 Sr, 4 Ca and 4 Mn, edges with 4 Sr, and corners with 4 Sr, 4 Ca and 1 Mn. Through its 6 O, Mn1 shares faces with 8 Sr, and corners with 1 Ca, 4 Mn (Mn–O–Mn 177°) and 1 Fe. Through its 6 O, Mn2 shares faces with 4 Sr and 4 Ca, and corners with 1 Sr, 4 Mn (Mn–O–Mn 180°) and 1 Fe. Through its 6 O, Fe shares faces with 8 Sr, and corners with 2 Mn and 4 Fe (Fe–O–Fe 179°).", "Another structure of this formula, one from the Materials Project in space group I4mm too but with its atoms arranged differently, lies 13 meV per atom above the crystal.", "The magnetic order is undecided, since the lowest states are too close to rank with confidence.", "The Fe ions lie on a symmetry axis and, by a rough count from the net moment, may have their d level partly filled, and no run started from a Jahn–Teller distortion that alternates from ion to ion. So r²SCAN+U could have missed a gap that needs such a distortion, or an order of the orbitals or charges.", "Occupations of the d shells' natural orbitals, out of 1 for each spin, with U = 2.5 eV on Fe and 1.7 eV on Mn: Mn1, majority 0.99 × 3, 0.51, 0.47 and minority 0.31, 0.29, 0.15 × 3; Mn2, majority 0.99 × 3, 0.50, 0.46 and minority 0.32, 0.29, 0.15 × 2, 0.14; Fe, majority 1.00 × 3, 0.88, 0.84 and minority 0.30, 0.29, 0.17 × 3.", "The electrons with a U may settle in several states, and this is the lowest that a search found in this cell.", "The crystal comes out as a metal with its U, which suits insulators: a U favours moments, and an order of charges or orbitals that would open a gap can be missed."]}, "run_times": {"relaxation_and_ground_state": ["r²SCAN+U single point, 17 runs (spin-polarised): from 7 s (17 atoms, 25 k-points, light settings) to 2.3 min (17 atoms, 648 k-points) on 4 vCPUs, summing to 10 min.", "r²SCAN+U single point (34 atoms, 100 k-points, spin-polarised, light settings): 34 s on 16 vCPUs (Intel Xeon).", "r²SCAN+U single point, 3 runs (34 atoms, spin-polarised): from 4 s (100 k-points, light settings) to 9 s (324 k-points) on one H100 GPU, summing to 17 s.", "r²SCAN+U search for the lowest filling of the orbitals, 2 runs (17 atoms, 25 k-points, spin-polarised, light settings): 9 to 56 s each on 4 vCPUs.", "r²SCAN+U relaxation (17 atoms, 200 k-points, spin-polarised, 6 steps): 59 s on 4 vCPUs (Intel Xeon 6975P-C).", "r²SCAN+U relaxation (34 atoms, 120 k-points, spin-polarised, 5 steps): 1.7 min on 16 vCPUs (Intel Xeon).", "r²SCAN+U single point (17 atoms, 144 k-points, light settings): 39 s on 4 vCPUs (AMD EPYC).", "r²SCAN+U single point, 8 runs (17 atoms, 144 k-points, spin-polarised, light settings): 27 to 36 s each on 4 vCPUs (AMD EPYC), summing to 4.1 min.", "r²SCAN+U single point, 12 runs (spin-polarised): from 18 s (34 atoms, 72 k-points, light settings) to 88 s (34 atoms, 324 k-points) on 16 vCPUs (AMD EPYC), summing to 5.7 min.", "r²SCAN+U relaxation (17 atoms, 200 k-points, spin-polarised, 6 steps): 30 s on 16 vCPUs (AMD EPYC).", "r²SCAN+U single point with band energies, 2 runs (17 atoms, 648 k-points, spin-polarised): 2.1 min (bands at 119 k-points) and 3.2 min (bands at 10 k-points) on 4 vCPUs.", "Together these used 3.8 vCPU-hours and 17 s of an H100."]}}